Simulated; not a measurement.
{"formula": "HgVTeO6", "space_group": "C2/c", "property": "magnetic ground state among collinear orders", "method": {"name": "r²SCAN", "program": "dft", "known_error": "On insulators without a U in our tests, it told rightly whether a magnet has a net moment or is an antiferromagnet in 124 of 135, missed measured ordered moments by 0.4 μB on average, and gave an order to 9 of 22 that really have none. Its competing phases and elements may have used any of our builds. Put on one zero, their energies agreed within 0.13 meV per atom in nine of ten, but about one magnetic run in fifty ended in another state."}, "notes": ["The moments are spins alone, and a site's is that within a sphere whose radius is about 0.4 of its atom's shortest bond.", "A label such as O3 counts that element's sites, in the structure's order.", "The values with spin–orbit coupling rest on a further run, with no atom moved and the spins started along c. All the others leave it out."], "caution": "Some of these results are doubtful; see the notes after them.", "values": {"magnetic_order": "antiferromagnetic", "kind_of_order_is_decided_in_this_method": true, "net_moment_μB_per_formula_unit": 0.0, "site_moments_μB": {"V": [0.74, -0.74], "O3": [0.04, -0.04]}, "with_spin_orbit": {"sizes_of_spin_moments_μB": {"V": 0.74}}, "without_it_on_the_same_k_points": {"sizes_of_spin_moments_μB": {"V": 0.74}}, "list_of_orders_from_another_structure_or_filling": [{"order": "the ground state's order (spins opposed in 2/3 of the V–V pairs at 5.21 Å and 2/3 at 5.95 Å)", "energy_meV_per_magnetic_atom": -8.5}, {"order": "spins opposed in 2/3 of the V–V pairs at 5.21 Å and half at 5.95 Å", "energy_meV_per_magnetic_atom": -8.4}, {"order": "spins opposed in 2/3 of the V–V pairs at 5.21 Å and 1/3 at 5.95 Å", "energy_meV_per_magnetic_atom": -8.3}, {"order": "parallel spins", "energy_meV_per_magnetic_atom": 0}]}, "structure": {"cell": {"a": 5.091, "b": 9.212, "c": 10.275, "beta": 96.82}, "sites": [["Hg", "4a", 0, 0, 0], ["V", "4e", 0, 0.3034, 0.25], ["Te", "4e", 0, 0.6184, 0.25], ["O", "8f", 0.0996, 0.4554, 0.1463], ["O", "8f", 0.1688, 0.144, 0.138], ["O", "8f", 0.1792, 0.2403, 0.6531]], "relaxed_in": "r²SCAN", "starting_structure": "a calculated one from the Alexandria database"}, "ground_state": {"method": "r²SCAN", "program": "dft", "energy_above_hull_meV_per_atom": 28}, "notes_on_the_results": {"notes": ["By their coarse meshes of k-points, the list's energies can be several meV off.", "The runs in the list of orders had another structure, spin state or filling of the orbitals than the ground state, so their energies don't measure the coupling of its spins.", "The crystal's relaxation began in space group P-31c with 18 atoms in the primitive cell, and didn't keep that symmetry.", "Spins are parallel out to 5.09 Å, and opposed in all of the V–V pairs at 5.26 Å and in all at 5.54 Å. The spins form alternating (100) layers, 2.5 Å apart.", "This is the lowest state found from 13 collinear starts. The list's distances and energies, per V, are from rougher runs with fewer k-points, on one structure from earlier in the search, far from the final one. With the two compared states relaxed and with the full k-points, this state lies 6.0 meV per V below parallel spins. The list leaves out further states, from +0.3 up. In the list, the state at 0 is a metal.", "Parallel spins gain 230 meV per V by a distortion that changes the crystal's symmetry, to which an opposed order led, and the comparison allows for that.", "Without a U, the gap in r²SCAN of a compound with moments on an open d shell can be several times too narrow."]}}